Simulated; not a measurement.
{"formula": "K2OsCOBr5", "space_group": "Pnma", "property": "relaxed structure and formation energy", "method": {"name": "r²SCAN+rVV10", "program": "dft"}, "notes": ["The values with spin–orbit coupling rest on a further run, with no atom moved and the spins started along c. All the others leave it out.", "The hull is built from a list of measured and predicted phases of these elements, in the same method. Most of those were relaxed by a learned potential and then loosely by DFT, which in a few left the potential's cell as it was.", "In our tests the cohesive energies of 22 transition metals missed by 0.4 eV per atom on average, and a compound carries its elements' errors in proportion.", "A label such as Br1 counts that element's sites, in the structure's order.", "Our list of phases has no other structure of this formula, so none was compared.", "Without a U, the gap in r²SCAN+rVV10 of a compound with moments on an open d shell can be several times too narrow.", "With spin–orbit coupling a gap in r²SCAN+rVV10 is usually too narrow, so it needn't be nearer the real one than the gap without.", "The magnetic orders were compared without spin–orbit coupling, which is strong on Os, and can change which is lowest.", "r²SCAN+rVV10 can choose the wrong magnetic order, or give one to a crystal that really has none."], "caution": "Some of these results are doubtful; see the notes after them.", "structure": {"cell": {"a": 13.989, "b": 10.606, "c": 7.234}, "sites": [["K", "8d", 0.1423, 0.001, 0.1715], ["Os", "4c", 0.1135, 0.25, 0.6854], ["C", "4c", 0.0185, 0.25, 0.513], ["O", "4c", 0.4637, 0.25, 0.1063], ["Br", "4c", 0.0041, 0.25, 0.9623], ["Br", "4c", 0.2322, 0.25, 0.4251], ["Br", "4c", 0.2586, 0.25, 0.9112], ["Br", "8d", 0.1141, 0.014, 0.6941]], "relaxed_in": "r²SCAN+rVV10", "before_relaxation": {"source": "a measured one from the Crystallography Open Database", "space_group": "Pna2_1", "cell": {"a": 14.294, "b": 7.304, "c": 10.677}, "sites": [["K", "4a", 0.143, 0.176, 0], ["K", "4a", 0.1445, 0.172, 0.499], ["Os", "4a", 0.1141, 0.6925, 0.2529], ["C", "4a", 0.023, 0.516, 0.247], ["O", "4a", 0.038, 0.588, 0.749], ["Br", "4a", 0.0036, 0.9591, 0.247], ["Br", "4a", 0.1105, 0.693, 0.0186], ["Br", "4a", 0.1174, 0.702, 0.4849], ["Br", "4a", 0.2296, 0.4359, 0.2506], ["Br", "4a", 0.2469, 0.4167, 0.746]]}}, "values": {"formation_energy_eV_per_atom": -1.113, "energy_above_hull_meV_per_atom": 0, "cohesive_energy_eV_per_atom": 3.95, "band_gap_eV": 0.98, "gap_is_direct": true, "least_direct_gap_eV": 0.98, "density_g_per_cm3": 4.31, "volume_Å3_per_atom": 26.83, "magnetic_order": "antiferromagnetic", "kind_of_order_is_decided_in_this_method": true, "net_moment_μB_per_formula_unit": 0.0, "formation_energy_with_spin_orbit_eV_per_atom": -1.109, "band_gap_with_spin_orbit_eV": 0.83, "dimensions_of_bonding": 3, "is_polar": false, "nearest_neighbours_Å": {"C–O": 1.15, "Os–C": 1.82, "Os–Br": 2.5, "K–Br": 3.42}, "neighbours": {"K": "10 Br at 3.42 to 3.80 Å", "Os": "1 C at 1.82 Å and 5 Br at 2.50 to 2.61 Å [OsCBr₅ octahedron, uneven bonds, angles 87 to 96°]", "C": "1 O at 1.15 Å and 1 Os at 1.82 Å (O–C–Os 175°)", "O": "1 C at 1.15 Å", "Br1, Br2, Br3 and Br4": "1 Os at 2.50 to 2.61 Å and 4 K at 3.42 to 3.80 Å"}, "shortest_distances_of_other_pairs_Å": {"K–O": 3.98, "K–C": 4.01}, "lowest_mixture_of_other_formulas": [{"formula": "K2OsBr6", "space_group": "I4/mmm", "share_of_atoms": 0.45, "formation_energy_eV_per_atom": -1.044, "structure_is_from": "the Materials Project"}, {"formula": "OsC2O2Br2", "space_group": "C2/c", "share_of_atoms": 0.35, "formation_energy_eV_per_atom": -0.703, "structure_is_from": "our own calculations"}, {"formula": "KBr", "space_group": "Fm-3m", "share_of_atoms": 0.2, "formation_energy_eV_per_atom": -1.979, "structure_is_from": "the Materials Project"}], "energy_above_that_mixture_meV_per_atom": -2}, "measured": ["Measured at an unlisted temperature, in space group Pna2_1: a = 14.294 Å, b = 7.304 Å and c = 10.677 Å (Zhurnal Neorganicheskoi Khimii 40, 92, 1995; COD 1535222). The relaxed volume is 3.7% smaller. The relaxed crystal is more symmetric than the measured one: its cell's shape differs by strains of up to 0.9%, and its atoms are displaced by up to 0.14 Å.", "Measured on K2OsCBr5O (Pna21): volume 27.87 Å³/atom (diffraction)."], "notes_on_the_results": {"notes": ["DFT reaches this structure both by itself and after a learned potential has taken the relaxation's first steps. No distortion of lower symmetry was looked for, except any that an order of spins or orbitals brings, so the crystal may be unstable against one.", "The crystal's relaxation began in space group Pna2_1 with 40 atoms in the primitive cell, and ended within 0.03 Å of the higher symmetry of space group Pnma.", "The formation energy is relative to bcc K, hcp Os, graphite, O₂ molecules and solid Br₂.", "The relaxed crystal is itself among the listed phases, one from the Materials Project, and the Materials Project or the COD lists a sample in its space group.", "The band gap is direct, at the zone-boundary point k = (0, 0.5, 0.5). The conduction bands are as low at the zone-boundary point k = (0.5, 0.5, 0.5), to within 0.01 eV. Here k is in the reciprocal axes of the conventional cell.", "Its band edges weren't searched for again with spin–orbit coupling, so its gap with that may be too wide."], "on_the_method": {"known_error": "On compounds with a large volume per atom in our tests, it missed measured formation enthalpies by 0.06 eV per atom and volumes by 1.7% on average. Its competing phases and elements may have used any of our builds. Put on one zero, their energies agreed within 0.13 meV per atom in nine of ten, but about one magnetic run in fifty ended in another state."}}, "run_times": {"relaxation_and_ground_state": ["The learned potential PET-MAD, first guess at the structure, which DFT may not use (40 atoms): 14 s on 4 vCPUs (AMD EPYC).", "r²SCAN+rVV10 single point, 20 runs: from 12 s (40 atoms, 24 k-points, light settings) to 1.9 min (40 atoms, 64 k-points, spin-polarised) on 16 vCPUs (AMD EPYC), summing to 13 min.", "r²SCAN+rVV10 relaxation, 4 runs (40 atoms, spin-polarised): from 53 s (12 k-points, 6 steps) to 2.2 min (24 k-points, 7 steps) on 16 vCPUs (AMD EPYC), summing to 6.5 min.", "r²SCAN+rVV10 single point with band energies, 3 runs (40 atoms, spin-polarised): from 47 s (12 k-points, bands at 13 k-points) to 4.2 min (54 k-points, bands at 75 k-points) on 16 vCPUs (AMD EPYC), summing to 7.7 min.", "r²SCAN+rVV10+SOC single point with band energies (40 atoms, 12 k-points, bands at 13 k-points): 86 s on 16 vCPUs (AMD EPYC).", "Together these used 7.6 vCPU-hours."]}}